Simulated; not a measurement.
{"formula": "Ag3MnF8", "space_group": "R-3", "property": "magnetocrystalline anisotropy and orbital moments", "method": {"name": "r²SCAN with spin–orbit coupling, by second variation with a local stand-in for r²SCAN's exchange–correlation kernel in the spins' response", "program": "dft", "known_error": "On 20 ferromagnetic metals in our tests, given their measured structures and orders, it had the measured easy direction for 15 and the anisotropy constant within a factor of two for 10, but another order can reverse its sign."}, "notes": ["These values belong to the calculated collinear order, which may well not be the real one, and another order would have others.", "The finest k-mesh has 2,048 points, with 97 empty bands and a smearing of 0.1 eV.", "An element's sites are numbered as they come in the structure.", "The remaining notes are on the crystal's structure and ground state.", "r²SCAN+U can choose the wrong magnetic order, or give one to a crystal that really has none."], "caution": "The crystal's structure or ground state is in some doubt; see the notes after the results.", "structure": {"cell": {"a": 7.428, "c": 10.141}, "sites": [["Ag", "9d", 0.5, 0, 0.5], ["Mn", "3b", 0, 0, 0.5], ["F", "6c", 0, 0, 0.1454], ["F", "18f", 0.0985, 0.5417, 0.2677]], "relaxed_in": "r²SCAN+U (U = 1.7 eV on Mn)", "starting_structure": "a guess, made by putting other elements into another crystal's structure, and relaxing or resizing it with learned potentials"}, "values": {"anisotropy_constant_MJ_per_m3": null}, "ground_state": {"method": "r²SCAN+U", "program": "dft", "energy_above_hull_meV_per_atom": 0, "magnetic_order": "ferromagnetic", "kind_of_order_is_decided_in_this_method": false}, "notes_on_the_results": {"notes": ["None of the figures below is given as a value, since it is an oxide or a halide that comes out as a metal, which is often false and then spoils the anisotropy.", "Spin–orbit coupling is added to the collinear state by second variation. In r²SCAN the spin moments within atomic spheres are Ag −0.22, Mn 2.49, F1 −0.11 μB. This calculation leaves out the U, so its moments and gap differ from the ground state's. The net spin moment gives μ₀M = 0.14 T.", "The easy axis comes out as c. Spins at right angles to it, along a, cost 2.56 meV per magnetic atom more, so K = 2.54 MJ/m³, to within about 0.76 from the k-points and their smearing.", "Orbital moments within atomic spheres, in second variation, with the spins along c and then along a, and positive where parallel to the atom's spin: Ag 0.107 and 0.050; Mn −0.020 and −0.020; F1 −0.022 and −0.005 μB.", "The remaining notes are on the crystal's structure and ground state.", "The crystal's relaxation began in space group P-1 with 12 atoms in the primitive cell, and ended within 0.03 Å of the higher symmetry of space group R-3.", "Learned potentials relaxed some other structures of this formula and put them higher, and DFT didn't calculate them, so one may still be lower.", "The magnetic order is undecided, since the lowest states are too close to rank with confidence.", "The ground state's Fermi level lies about 0.3 eV below a gap of about 0.9 eV, with 1 hole between them for every 12 atoms.", "The crystal comes out as a metal with its U, which suits insulators: a U favours moments, and an order of charges or orbitals that would open a gap can be missed."]}, "run_times": {"this_property": ["r²SCAN single point with force-theorem magnetic anisotropy, 2 runs (12 atoms, 256 k-points, spin-polarised): 33 s and 1.7 min (2,048-point k-mesh for the non-self-consistent bands) on 16 vCPUs (AMD EPYC).", "pymatgen, Ewald sums of magnetic dipoles: 1 s on 4 vCPUs (Intel Xeon).", "Together these used 36 vCPU-minutes."]}}